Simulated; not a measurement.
{"subject": "Diffusion of one Os adatom on bare tetragonal W₂N(001), of the β-Mo₂N type", "series": ["Adatoms on bare tetragonal W₂N(001), of the β-Mo₂N type, in which the adatom changes", "Os adatoms on bare faces of compounds and semiconductors, in which the substrate changes"], "substrate": "The cell has W₆₄N₃₂ and one adatom, in 12.10 × 12.10 Å at 90°, and is 21.8 Å high. The slab was cut from the bulk crystal, with 4 atomic layers. The lowest 2 are held at the bulk's places. The best arrangements from annealing with the learned potential PET-MAD-S were at most 0.01 eV lower in DFT. Its lattice constants are r²SCAN+rVV10's. This ordered crystal is a model of the cubic phase, whose N atoms are disordered. So a structure in which the slab's atoms have moved far can count some of that gain as binding. The clean slab was relaxed in each semilocal method, also from one random shake, which found nothing lower by over 0.02 eV.", "method": {"rev-vdW-DF2": "Plane-wave PAW in the DFT code, with a cutoff of 510 eV (the middle of a smooth one), 3 × 3 k-points centred on Γ, Gaussian smearing of 0.15 eV extrapolated to zero, and a dipole correction. Sites and saddles were run without spin, unless a test of each found a lower magnetic state. Each site and saddle is converged to 0.03 eV/Å on DFT's own forces, and each saddle's DFT curvature along its path is negative or nearly zero, unless a doubt says otherwise. Forces had an SCF tolerance of 1e-6 eV an atom, which is looser than the default. Each energy had the default, and the program's search for lower electronic states. In a magnetic slab that search keeps the order of the slab's moments.", "r²SCAN+rVV10": "Converged in the same way in the same cell, with a cutoff of 570 eV. Its points began at rev-vdW-DF2's, and it had no search of its own for other sites or paths.", "RPBE": "Converged in the same way in the same cell, with a cutoff of 510 eV. Its points began at rev-vdW-DF2's, and it had no search of its own for other sites or paths.", "search": "The learned potential PET-MAD-S v1.6.0 and then PET-OMAD-S v1.0.0, corrected to this case's 25 rev-vdW-DF2 points, proposed the structures. From 9 unlike places it found 2 sites and traced 2 paths between sites. Exchange with the surface's atoms isn't covered. Every energy here is DFT's, but which sites a saddle joins, and the stability of each point in other directions, rest on that corrected potential.", "left_out": "The energies have no zero-point or thermal part, and no spin–orbit coupling. The cell is neutral, and the surface has no defects but those named."}, "known_errors": ["Against 87 measured barriers on flat faces, mostly of metals, r²SCAN+rVV10's median error is 26% (0.08 eV), more often too high than too low, which misses our mark of 20%. Between cases that share an adatom or a substrate and differ by over 0.1 eV, it has the right order in 169 of 186 pairs, with a mean error of 47% of the mean difference. The measurements have errors too, and those of different laboratories sometimes differ severalfold. Only 9 of them aren't on metals (Ge(001), Si(001), TiO2(110), graphene), and there the median error is 31% (0.09 eV), or 26% in PBEsol.", "Against 26 measured adsorption energies of metal atoms, nearly all on metals, r²SCAN+rVV10's median error is 26% (0.53 eV; always guessing the measured median gives 15%), and it binds too strongly in 21. That misses our mark of 10%.", "A harder search from other starts, begun on another potential, was made for 19 random cases of this sort (4 slower ones, on the less symmetric faces above all, had not ended, and may do worse). It changed 1 of 18 barriers by over 0.03 eV (+0.12 eV), and 3 more had a value in only one of the searches. Rearranged structures are only met by chance, and it met one over 0.1 eV below the usual search's lowest in 4 of those cases. In one its lowest site was 0.1 eV (3%) lower.", "Thicker or wider slabs of this sort weren't tried with an adatom."], "meanings": "An adsorption energy is from the clean slab and the free atom, and is negative where the atom binds. A barrier for hopping is the highest saddle on the lowest route that was found from the adatom's lowest site to a copy of it, less that site's energy. A structure counts as rearranged, and not as a site, if an atom of the slab has left its place, or if the adatom lies over 2 Å below where it would touch the slab from above (by covalent radii).", "doubts": ["Some of these results are doubtful; see the notes after them."], "energies_eV": {"barrier for hopping, in the easiest direction": {"rev-vdW-DF2": 1.444, "r²SCAN+rVV10": 1.429, "RPBE": 1.408}, "adsorption energy": {"rev-vdW-DF2": -7.028, "r²SCAN+rVV10": -6.807, "RPBE": -5.983}, "adsorption energy in the rearranged structure": {"rev-vdW-DF2": -7.854}}, "agreement_between_methods": ["The barrier for hopping spans 0.036 eV among these 3 methods, or 3% of their mean size.", "The adsorption energy spans 1.045 eV among these 3 methods, or 16% of their mean size.", "They agree on the sign of each energy that more than one of them gives."], "rates_per_second": {"about": "At 25, 100, 250 and 400 °C, for crossing one copy of that saddle from the site that its barrier counts from, by transition-state theory with no tunnelling or recrossing. Every method takes rev-vdW-DF2's prefactors, which treat the adatom alone, on a held slab, as a quantum harmonic oscillator. The prefactors haven't been checked against measurements, and an error of 0.1 eV in a barrier changes a rate 49-fold at 25 °C and 5.6-fold at 400 °C.", "hopping, in the easiest direction": {"prefactor": "1.1e12, 1.1e12, 1.1e12, 1.1e12 (from vibrations of 1.6, 2.5 and 4.4 THz at the site, and 3.1 and 5.3 THz across the saddle)", "rev-vdW-DF2": "4.4e-13, 3.5e-8, 1.4e-2, 1.7e1", "r²SCAN+rVV10": "7.8e-13, 5.6e-8, 1.9e-2, 2.3e1", "RPBE": "1.8e-12, 1.1e-7, 3.1e-2, 3.2e1", "fastest_over_slowest": "4.1, 3.1, 2.2, 1.9"}}, "routes_in_rev-vdW-DF2": {"barrier for hopping, in the easiest direction": "Routes of this height span the whole plane. On the corrected potential one of them has 2 moves, of 2.5 and 2.5 Å, and advances by (3.0, -3.0) Å."}, "sites_and_saddles_in_rev-vdW-DF2": {"lowest site": {"nearest_neighbours_A": "1 W at 2.55, 2 W at 2.56, 1 W at 2.77", "height_over_the_clean_slab's_outermost_atom_A": 1.39, "most_displaced_atom_of_the_slab": "W, by 0.16 Å", "adatom's_Bader_charge_e": -0.69, "adatom's_Hirshfeld_moment_muB": 0.0, "change_in_the_work_function_eV": -0.03, "atoms_around_the_adatom_A": "Os 0.00 0.00 0.00; W 1.37 1.37 -1.65; W -1.53 1.29 -1.60; W 1.29 -1.53 -1.60; W -1.56 -1.56 -1.67; N -0.11 2.98 -1.48; N 2.99 -0.11 -1.48; W -0.10 -0.10 -3.47; N -3.17 -0.10 -1.42; N -0.10 -3.17 -1.43"}, "saddle of the hop": {"energy_over_the_lowest_site_eV": 1.444, "nearest_neighbours_A": "1 W at 2.36, 1 W at 2.39", "height_over_the_clean_slab's_outermost_atom_A": 1.59, "most_displaced_atom_of_the_slab": "N, by 0.27 Å", "adatom's_Bader_charge_e": -0.48, "adatom's_Hirshfeld_moment_muB": 0.0, "change_in_the_work_function_eV": -0.01, "adatom's_rough_share_of_the_motion_along_the_path": 0.77, "atoms_around_the_adatom_A": "Os 0.00 0.00 0.00; W 1.43 -0.06 -1.88; W -1.60 -0.18 -1.77; N -0.05 1.79 -1.62; N 2.99 -1.51 -1.65; W 1.41 -2.97 -1.86; N -3.14 -1.54 -1.62; W -1.56 -3.03 -1.95; W 1.52 3.12 -1.86; W -0.10 -1.53 -3.64; W -1.59 3.08 -1.95; W -0.03 1.52 -3.78; N -1.58 0.03 -3.87"}, "other site 1": {"energy_over_the_lowest_site_eV": 0.88, "nearest_neighbours_A": "1 N at 1.96, 1 W at 2.35, 1 W at 2.75, 1 W at 2.76", "height_over_the_clean_slab's_outermost_atom_A": 1.37, "most_displaced_atom_of_the_slab": "N, by 0.49 Å", "adatom's_Bader_charge_e": -0.38, "adatom's_Hirshfeld_moment_muB": 0.0, "change_in_the_work_function_eV": 0.0, "atoms_around_the_adatom_A": "Os 0.00 0.00 0.00; N 0.81 0.81 -1.59; W -1.24 -1.24 -1.56; W 1.96 -0.95 -1.69; W -0.96 1.96 -1.69; W 2.25 2.26 -1.61; W 0.50 0.50 -3.64; N -1.02 -1.02 -3.65; N -2.65 -2.65 -1.34"}, "rearranged structure": {"energy_over_the_lowest_site_eV": -0.826, "nearest_neighbours_A": "1 N at 1.97, 1 W at 2.41, 1 W at 2.44, 1 W at 2.80, 1 W at 2.82", "height_over_the_clean_slab's_outermost_atom_A": 0.95, "most_displaced_atom_of_the_slab": "N, by 1.94 Å, with its neighbours 1 W at 1.97, 1 Os at 1.97, 1 W at 2.00 Å", "adatom's_Bader_charge_e": -0.52, "adatom's_Hirshfeld_moment_muB": 0.0, "change_in_the_work_function_eV": 0.17, "atoms_around_the_adatom_A": "Os 0.00 0.00 0.00; N -1.97 0.06 0.13; W 1.28 -1.57 -1.31; W 1.34 1.67 -1.18; W -2.08 -1.49 -1.14; W -2.06 1.50 -1.21; W -0.38 0.01 -2.99; N 1.13 1.52 -3.23; W 2.67 0.04 -2.98; N -1.87 -1.48 -3.22"}}, "clean_surface": {"work_function_eV": {"rev-vdW-DF2": 4.22, "r²SCAN+rVV10": 3.87, "RPBE": 3.7}, "top_layer's_d_band_centre_from_the_Fermi_level_eV": {"rev-vdW-DF2": {"W": -0.22}}, "largest_Hirshfeld_moment_of_an_atom_muB": {"rev-vdW-DF2": 0.0, "r²SCAN+rVV10": 0.42, "RPBE": 0.0}}, "free_atom": {"moment_muB": {"rev-vdW-DF2": 4.0, "r²SCAN+rVV10": 4.0, "RPBE": 4.0}}, "notes_on_the_results": {"doubts": ["The search met a structure in which the atom has gone beneath the surface, or displaced or reacted with its atoms, and which is 0.83 eV lower in rev-vdW-DF2. So any barriers are those of a metastable adatom, and the barrier to that structure, which wasn't calculated, may be lower.", "The clean slab is magnetic in r²SCAN+rVV10 (up to 0.42 μB on an atom), but not in rev-vdW-DF2 and RPBE. That magnetism may be an error of the functional, which its values then carry."]}, "run_times": ["r²SCAN+rVV10 relaxation of a clean slab (96 atoms): 4,241 s on 16 vCPUs (AMD EPYC).", "rev-vdW-DF2 relaxation of a clean slab, 2 runs (96 atoms): 83 to 609 s each on 16 vCPUs (AMD EPYC).", "search for sites and paths on the learned potential PET-MAD-S v1.6.0 (97 atoms): 271 s on 8 vCPUs (AMD EPYC).", "rev-vdW-DF2 single points that steer the search in the DFT code, 6 runs (97 atoms): 19 to 22 s each on one H100.", "search for sites and paths on the learned potential PET-OMAD-S v1.0.0, corrected to the DFT points so far, 3 runs (97 atoms): 195 to 639 s each on 8 vCPUs (AMD EPYC, Intel Xeon).", "rev-vdW-DF2 points that settle a minimum, and its search for lower states, in the DFT code, 3 runs (97 atoms): 41 to 62 s each on one H100.", "rev-vdW-DF2 points that settle a saddle, and its search for lower states, in the DFT code (97 atoms): 57 s on one H100.", "rev-vdW-DF2 single point of a clean slab, with the search for lower states, in the DFT code (96 atoms): 494 s on 16 vCPUs (AMD EPYC).", "rev-vdW-DF2 states of a free atom in the DFT code (1 atoms): 53 s on 8 vCPUs (AMD EPYC).", "rev-vdW-DF2 single points for the adatom's vibrations in the DFT code, 2 runs (97 atoms): 29 s each on one H100.", "r²SCAN+rVV10 single point of a clean slab, with the search for lower states, in the DFT code (96 atoms): 95 s on one H100.", "r²SCAN+rVV10 states of a free atom in the DFT code (1 atoms): 363 s on 8 vCPUs (AMD EPYC).", "r²SCAN+rVV10 points that settle a minimum, and its search for lower states, in the DFT code (97 atoms): 145 s on one H100.", "r²SCAN+rVV10 points that settle a saddle, and its search for lower states, in the DFT code (97 atoms): 197 s on one H100.", "RPBE relaxation of a clean slab, 2 runs (96 atoms): 103 to 472 s each on 16 vCPUs (AMD EPYC).", "RPBE single point of a clean slab, with the search for lower states, in the DFT code (96 atoms): 574 s on 16 vCPUs (AMD EPYC).", "RPBE states of a free atom in the DFT code (1 atoms): 70 s on 8 vCPUs (AMD EPYC).", "RPBE points that settle a minimum, and its search for lower states, in the DFT code (97 atoms): 49 s on one H100.", "RPBE points that settle a saddle, and its search for lower states, in the DFT code (97 atoms): 133 s on one H100."]}